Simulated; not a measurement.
{"formula": "Sr2ScGaS5", "space_group": "Cmc2_1", "property": "point defect", "of": {"defect": "Sc on Ga's site"}, "method": {"name": "HSE06 supercell at one k-point, with the atoms held where r²SCAN left them after a search in PBEsol, and corrected for its size", "program": "VASP 6.6.1, with our DFT code for the band gap and the permittivities, and pydefect 0.10.1 for the correction", "known_error": "This sort of defect wasn't checked systematically, but donors' levels deeper than 0.1 eV were 0.3 eV from measured ones on average, and anion vacancies' 0.5 eV; it binds localised holes less deeply than our study in r²SCAN, by up to 2 eV in the widest gaps."}, "notes": ["Charges from +4 to −2 were calculated, in a supercell of 54 atoms whose images lie 10.5 Å apart. There, at one mean-value k-point, away from Γ, VASP relaxed 27 defect structures with PBEsol, and then, with r²SCAN, the best at each charge that the defect held. A relaxation stops, often at its first step in the second functional, once it is predicted to gain under 4 meV more in the first or 8 meV in the second, and that gain is counted. One that runs out of steps may have up to 50 meV left. The size correction (after Kumagai and Oba) uses a static permittivity of 12.9 to 14.4 by axis.", "VASP then ran HSE06 on four of the defect's structures and on the perfect cell, with the atoms held. Those are the states that were stable in r²SCAN or might become so, with any other spin that lay lowest in PBEsol but that neither of the two could hold, and the hybrid hasn't tested any other charge. The valence-band top is the perfect cell's highest level, moved by r²SCAN's step from its k-point to the true top, and the gap of 2.9 eV is HSE06's by our DFT code.", "Where Sc has a partly filled d or f shell, its levels are less sure, since its structures and spins come from semilocal functionals, and a hybrid too can misplace such a shell.", "An electron that might trap itself beside it wasn't sought. This Sc has no valence electron left to give once the defect's charge is 0, so at +4 the further holes are on the host's atoms. Only the nearest neighbours are listed, so longer bonds may be left out.", "The remaining notes are on the crystal's structure and ground state.", "The gap in r²SCAN is typically 20 to 30% too narrow, by our tests."], "caution": "Some of these results are doubtful; see the notes after them.", "values": {"host_band_gap_eV": 2.93, "stable_charges": null, "transition_levels": [{"charges": "+4/0", "above_valence_band_eV": null, "below_conduction_band_eV": null}]}, "structure": {"cell": {"a": 3.861, "b": 17.436, "c": 12.265}, "sites": [["Sr", "4a", 0, 0.1177, 0], ["Sr", "4a", 0, 0.1299, 0.3634], ["Sc", "4a", 0, 0.2101, 0.6566], ["Ga", "4a", 0, 0.4404, 0.2476], ["S", "4a", 0, 0.0502, 0.6421], ["S", "4a", 0, 0.2919, 0.0191], ["S", "4a", 0, 0.3131, 0.3046], ["S", "4a", 0, 0.3509, 0.678], ["S", "4a", 0, 0.4989, 0.9062]], "relaxed_in": "r²SCAN", "starting_structure": "a calculated one from the Alexandria database"}, "ground_state": {"method": "r²SCAN", "program": "our DFT code", "energy_above_hull_meV_per_atom": 13, "magnetic_order": "none"}, "notes_on_the_results": {"notes": ["The study in r²SCAN has these doubts. A hole traps itself beside it by 0.21 eV, and in the perfect crystal by 0.15 eV, so the defect hardly binds it, and the energy and levels at a charge of +1 aren't counted. A charge of +3 may be stable too, since there is only a bound on its energy. The hybrid ran only on its structures, so a level beside a charge of +1 isn't settled here either.", "As the Fermi level rises through the gap, the defect's charge seems to go from +4 to 0. (+4/0) isn't settled: at a charge of +3, its electron might trap itself in so polar a crystal, and no distortion that would trap it was calculated. Whatever that state's energy, the charges +4 and +2 cross 0.24 eV above the valence-band top and 2.69 eV below the conduction-band bottom. The charge of 0 may not be stable at all, since the state at a charge of +3 may lie lower. No negative state was found to be stable in the gap.", "Counting from the valence-band top, the study from r²SCAN's energies, in the same gap, has (+4/+1) unsettled at 0.09 eV; (+1/0) at 0.21 eV. That study's energy at a charge of +1 isn't plain r²SCAN's, whose self-interaction tends to spread a carrier. The trapped hole's energy is taken from its orbital, as calculated in the same structure without that carrier. Not all of that study's levels are settled.", "At a charge of 0, it has 4 S at 2.39 to 2.51 Å, where Ga had 4 S at 2.22 to 2.33 Å, and lies 0.3 Å off the site. At a charge of +4, it has 5 S at 2.35 to 2.62 Å, where Ga had 4 S at 2.22 to 2.33 Å (of which 1 S is now 3.67 Å away), and lies 1.9 Å off the site, and one S atom has moved 2.3 Å off its site, and two S have formed a bond of 2.09 Å.", "These further numbers aren't settled. By HSE06's own states, at +4, +2, +1 and 0, (+4/0) lies 0.19 eV above the valence-band top.", "HSE06 often makes so wide a gap too narrow, by a few tenths of an eV or, in the widest, by over 2 eV, so levels may lie further from one edge or both than is given, and one just inside the true gap may be missed."]}, "run_times": {"this_property": ["Our DFT code, r²SCAN single point (18 atoms, 24 k-points): 8 s on 4 vCPUs (AMD EPYC).", "Our DFT code, HSE06 single point (18 atoms, 24 k-points): 2.7 min on 16 vCPUs (Intel Xeon).", "Our DFT code, r²SCAN single point with band energies (18 atoms, 81 k-points, bands at 4 k-points): 87 s on 4 vCPUs (Intel Xeon).", "Our DFT code, r²SCAN DFPT Γ-point phonons, permittivity and Born charges with their ground state (18 atoms, 40 k-points, further k-points of its own for the field's response): 88 s on 16 vCPUs (AMD EPYC).", "pydefect, finite-size charge corrections, 34 runs: 2 to 5 s each on 4 vCPUs, summing to 88 s.", "Its runs, timed or not, include those on the perfect crystal, and the semilocal search for the defect's structures."]}}